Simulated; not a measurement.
{"formula": "LaZn2", "space_group": "P-62m", "property": "electric field gradients and quadrupole couplings", "method": {"name": "r²SCAN", "program": "dft", "known_error": "In our tests on 74 crystals, 83 quadrupole couplings of various elements lay typically 10% from the measured ones, and within 25% four times in five, though small ones can be far off."}, "notes": ["The gradients are for atoms at rest. Vzz is the tensor's principal value of largest size. A coupling is the size of eQVzz/h, for the isotope's tabulated quadrupole moment Q (Stone, IAEA, INDC(NDS)-0833, 2021). A site's number counts its element's sites in the structure's order."], "caution": "Some of these results are doubtful; see the notes after them.", "values": {"sites": {"La": {"Vzz_1e21_V_per_m2": -9.3, "asymmetry": 0.93, "Vzz_axis": "along c", "isotope": "139La", "quadrupole_coupling_size_MHz": 46.3, "highest_NQR_line_MHz": 8.99}, "Zn1": {"Vzz_1e21_V_per_m2": -3.25, "asymmetry": 0.0, "isotope": "67Zn", "quadrupole_coupling_size_MHz": 9.6, "highest_NQR_line_MHz": 2.88}, "Zn2": {"Vzz_1e21_V_per_m2": -0.76, "asymmetry": 0.0, "isotope": "67Zn", "quadrupole_coupling_size_MHz": 2.23, "highest_NQR_line_MHz": 0.67}, "Zn3": {"Vzz_1e21_V_per_m2": -0.81, "asymmetry": 0.14, "isotope": "67Zn", "quadrupole_coupling_size_MHz": 2.39, "highest_NQR_line_MHz": 0.714}}}, "structure": {"cell": {"a": 7.123, "c": 4.504}, "sites": [["La", "3f", 0.4271, 0, 0], ["Zn", "1a", 0, 0, 0], ["Zn", "2d", "1/3", "2/3", 0.5], ["Zn", "3g", 0.7744, 0, 0.5]], "relaxed_in": "r²SCAN", "starting_structure": "a calculated one from the Alexandria database"}, "ground_state": {"method": "r²SCAN", "program": "dft", "energy_above_hull_meV_per_atom": 64, "magnetic_order": "none"}, "notes_on_the_results": {"notes": ["At Zn1, Zn2 and Zn3, a coarser mesh of k-points may change the gradient by up to a quarter, or by 0.04 × 10²¹ V/m² where it is small.", "Where the asymmetry is near 1, Vzz's sign and axis say little.", "The remaining notes are on the crystal's structure and ground state.", "The crystal lies 64 meV per atom above another structure of this formula, one from the Materials Project in space group Imma."]}, "run_times": {"this_property": ["r²SCAN single point with electric field gradients (9 atoms, 2,592 k-points): 33 s on 16 vCPUs (Intel Xeon).", "r²SCAN single point with electric field gradients (9 atoms, 1,134 k-points): 59 s on 4 vCPUs (Intel Xeon).", "Together these used 13 vCPU-minutes."]}}